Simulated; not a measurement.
{"formula": "Sr3Cu2O4I2", "space_group": "I4/mmm", "property": "relaxed structure and formation energy", "method": {"name": "r²SCAN+rVV10", "program": "dft", "known_error": "On layered crystals in our tests, it missed measured formation enthalpies by 0.08 eV per atom and volumes by 1.9% on average. Its competing phases and elements may have used any of our builds. Put on one zero, their energies agreed within 0.13 meV per atom in nine of ten, but about one magnetic run in fifty ended in another state."}, "notes": ["A learned potential took the relaxation's first steps, and DFT finished it. No distortion of lower symmetry was looked for, except any that an order of spins or orbitals brings, so the crystal may be unstable against one.", "The values with spin–orbit coupling rest on a further run, with no atom moved and the spins started along c. All the others leave it out.", "The hull is built from a list of measured and predicted phases of these elements, in the same method. Most of those were relaxed by a learned potential and then loosely by DFT, which in a few left the potential's cell as it was.", "In our tests the cohesive energies of 22 transition metals missed by 0.4 eV per atom on average, and a compound carries its elements' errors in proportion.", "A label such as Sr1 counts that element's sites, in the structure's order.", "Our list of phases has no other structure of this formula, so none was compared.", "Its gap is called direct or indirect in the zone of the magnetic cell, which is twice as large as the crystal's primitive cell and folds its bands.", "Without a U, the gap in r²SCAN+rVV10 of a compound with moments on an open d shell can be several times too narrow.", "r²SCAN+rVV10 can choose the wrong magnetic order, or give one to a crystal that really has none."], "structure": {"cell": {"a": 3.968, "c": 26.811}, "sites": [["Sr", "2a", 0, 0, 0], ["Sr", "4e", 0, 0, 0.1248], ["Cu", "4e", 0, 0, 0.4365], ["O", "8g", 0, 0.5, 0.0637], ["I", "4e", 0, 0, 0.3095]], "relaxed_in": "r²SCAN+rVV10", "before_relaxation": {"source": "a calculated one, made by putting other elements into a structure from the Materials Project or the Crystallography Open Database and relaxing it with the learned potential PET-OMat", "space_group": "I4/mmm", "cell": {"a": 4.018, "c": 27.754}, "sites": [["Sr", "2a", 0, 0, 0], ["Sr", "4e", 0, 0, 0.1226], ["Cu", "4e", 0, 0, 0.4374], ["O", "8g", 0, 0.5, 0.0628], ["I", "4e", 0, 0, 0.3129]]}}, "values": {"formation_energy_eV_per_atom": -1.998, "energy_above_hull_meV_per_atom": 1, "cohesive_energy_eV_per_atom": 4.58, "band_gap_eV": 0.36, "gap_is_direct": false, "least_direct_gap_eV": 0.64, "density_g_per_cm3": 5.57, "volume_Å3_per_atom": 19.19, "magnetic_order": "antiferromagnetic", "kind_of_order_is_decided_in_this_method": true, "net_moment_μB_per_formula_unit": 0.0, "formation_energy_with_spin_orbit_eV_per_atom": -1.994, "band_gap_with_spin_orbit_eV": 0.29, "dimensions_of_bonding": 2, "is_polar": false, "nearest_neighbours_Å": {"Cu–O": 1.98, "Sr–O": 2.57, "Sr–I": 3.31}, "neighbours": {"Sr1": "8 O at 2.62 Å [SrO₈ cube]", "Sr2": "4 O at 2.57 Å, 4 Cu at 3.25 Å and 4 I at 3.31 Å [SrO₄I₄ square antiprism]", "Cu": "4 O at 1.98 Å, 8 Sr (4 at 3.25 and 4 at 3.28 Å), 1 Cu at 3.40 Å and 1 I at 3.41 Å", "O": "2 Cu at 1.98 Å (180° apart) and 4 Sr (2 at 2.57 and 2 at 2.62 Å)", "I": "4 Sr at 3.31 Å and 1 Cu at 3.41 Å"}, "shortest_distances_of_other_pairs_Å": {"Sr–Sr": 3.35}, "lowest_mixture_of_other_formulas": [{"formula": "Sr2CuO2I2", "space_group": "I4/mmm", "share_of_atoms": 0.636, "formation_energy_eV_per_atom": -2.007, "structure_is_from": "the Materials Project"}, {"formula": "SrCuO2", "space_group": "Cmcm", "share_of_atoms": 0.364, "formation_energy_eV_per_atom": -1.986, "structure_is_from": "the Materials Project"}], "energy_above_that_mixture_meV_per_atom": 1}, "notes_on_the_results": {"notes": ["Through its 8 O, Sr1 shares faces with 2 Sr, edges with 4 Sr and 8 Cu, and corners with 8 Sr. Through its 4 O and 4 I, Sr2 shares faces with 5 Sr and 4 Cu, and corners with 8 Sr. Through its 4 O and 1 I, Cu shares faces with 4 Sr, edges with 4 Sr, and corners with 4 Cu (Cu–O–Cu 180°).", "The strongest bonds, judged by their lengths, form layers, and the shortest contact between those is I–I at 4.25 Å.", "The formation energy is relative to fcc Sr (ferromagnetic in r²SCAN+rVV10, unlike the real metal; the moments lower that metal by about 8 meV per Sr atom), fcc Cu, O₂ molecules and solid I₂."]}, "run_times": {"relaxation_and_ground_state": ["r²SCAN+rVV10 single point, 8 runs (11 atoms): from 9 s (100 k-points, light settings) to 24 s (200 k-points, spin-polarised, light settings) on 4 vCPUs, summing to 2.2 min.", "r²SCAN+rVV10 single point, 7 runs (22 atoms, spin-polarised, light settings): from 10 s (50 k-points) to 16 s (100 k-points) on 16 vCPUs (AMD EPYC), summing to 90 s.", "r²SCAN+rVV10 relaxation, 10 runs (spin-polarised): from 15 s (11 atoms, 484 k-points, 2 steps) to 29 s (22 atoms, 100 k-points, 5 steps) on 16 vCPUs (AMD EPYC), summing to 3.2 min.", "r²SCAN+rVV10 single point with band energies, 7 runs (22 atoms, spin-polarised): from 15 s (30 k-points, bands at 11 k-points) to 45 s (100 k-points, bands at 61 k-points) on 16 vCPUs (AMD EPYC), summing to 3.5 min.", "r²SCAN+rVV10+SOC single point with band energies (22 atoms, 30 k-points, bands at 11 k-points): 47 s on 16 vCPUs (AMD EPYC).", "Together these used 2.6 vCPU-hours."]}}